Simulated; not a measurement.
{"material": "amorphous Y₀.₇Sr₀.₃O₁.₃₅ on 4H-SiC", "family": "amorphous insulators on GaN and silicon carbide", "design": {"channel": "4H-SiC", "host": "Y", "guest": "Sr", "share": 0.3, "nitrogen": 0}, "what": "one cell of amorphous Y₀.₇Sr₀.₃O₁.₃₅", "formula": "Sr13Y30O58", "method": "Quenched from the melt with the learned potential PET-MAD, which also gave the vibrations, and relaxed with its cell in r²SCAN (our DFT code). The gap with vibrations is from one snapshot, so its difference from the gap at rest is noisy. A gap is at Γ. It passes over one filled level for every 20 anions, and up to as many empty ones that are spread over fewer than ten atoms. The optical permittivity is from r²SCAN in VASP.", "check_against_measurements": {"summary": "Barriers for holes were compared with 18 photoemission values from three groups, mostly of simple oxides on GaN. A change of insulator within one group's values was 0.63 eV off, against 1.03 eV for predicting no change, but among the metal oxides alone it was hardly better than predicting no change. Barriers for electrons failed the same check (1.6 eV off, no better than no change), and oxynitrides, the interface's own dipole and the other properties are unchecked.", "properties": {"barrier for holes": {"bar": "missed, with an error in a change of 0.63 eV, where 0.5 was allowed and predicting no change gives 1.03", "least_change_taken_as_resolved": "0.65 eV"}}, "failed": {"barrier for electrons": "an error in a change of 1.63 eV, against a bar of 0.50 and 1.60 for predicting no change"}}, "known_limit": "Against 12 measured cases on GaN and SiC, ten of this method's conduction edges were within about 0.8 eV, as often high as low. MgO's was about 3 eV too low, and that of an oxide of Al and Ti 1.5 eV too high. So a change in the barrier for electrons between insulators was no better than predicting none.", "caveats": ["By our own rule, a cell is partly crystallised if its cations' strongest Bragg peak is over half a perfect crystal's. Glassy ones have 0.15 to 0.4 of it, and some lie between.", "The hybrid's gaps of these glasses can miss those of real films by about 2 eV either way. Silica's is 9.9 eV against a measured 8.9 (Afanas'ev and Stesmans, 2000), and MgO's barriers on GaN are 2.3 eV for holes and 0.1 for electrons, against a measured 1.2 and 2.8 (Supardan and colleagues, 2019)."], "quench_ps": 13.8, "partly_crystallised": false, "density_g_cm3": 4.752, "optical_permittivity_zz": 3.641, "gap_ev": {"r2scan": 3.596, "hse06": 4.553, "dielectric_dependent_pbe0": 5.498, "dielectric_dependent_pbe0_with_vibrations": 5.296}, "cations": {"Sr": {"anions_around": 5.692, "median_bond_angstrom": 2.566}, "Y": {"anions_around": 5.8, "median_bond_angstrom": 2.265}}, "largest_force_left_ev_angstrom": 0.048, "structure_from_learned_potential": {"lattice_angstrom": [[11.828, 0.0, 0.0], [0.0, 11.828, 0.0], [0.0, 0.0, 11.828]], "sites_fractional": [["Sr", 0.1525, 0.9037, 0.3411], ["Sr", 0.1119, 0.6597, 0.1721], ["O", 0.5129, 0.7543, 0.4854], ["Y", 0.0087, 0.8917, 0.6002], ["Y", 0.2997, 0.6556, 0.945], ["O", 0.0443, 0.9057, 0.7829], ["O", 0.9629, 0.1132, 0.625], ["Y", 0.1017, 0.1413, 0.1179], ["O", 0.4068, 0.0764, 0.9478], ["O", 0.8151, 0.8696, 0.617], ["Sr", 0.3757, 0.6751, 0.3469], ["O", 0.7586, 0.4562, 0.2933], ["O", 0.1758, 0.1213, 0.7772], ["Y", 0.2908, 0.2132, 0.8866], ["Y", 0.3232, 0.3913, 0.1378], ["Sr", 0.0831, 0.423, 0.9318], ["Y", 0.7674, 0.4067, 0.4774], ["Y", 0.5714, 0.7344, 0.8979], ["O", 0.4687, 0.2663, 0.2254], ["O", 0.4326, 0.4527, 0.6236], ["Sr", 0.4373, 0.3996, 0.3996], ["O", 0.7809, 0.5974, 0.51], ["O", 0.8159, 0.3948, 0.6687], ["O", 0.6563, 0.911, 0.9526], ["O", 0.9508, 0.0706, 0.0146], ["Y", 0.104, 0.6365, 0.53], ["O", 0.9925, 0.845, 0.2086], ["O", 0.762, 0.4253, 0.9869], ["Sr", 0.6077, 0.8426, 0.1557], ["O", 0.2248, 0.0523, 0.2157], ["Y", 0.7817, 0.0497, 0.6007], ["Y", 0.7828, 0.8524, 0.8037], ["O", 0.9499, 0.2729, 0.834], ["Y", 0.8231, 0.6077, 0.9817], ["Y", 0.7534, 0.3089, 0.8476], ["O", 0.7438, 0.984, 0.181], ["O", 0.9217, 0.3063, 0.4697], ["O", 0.7358, 0.6625, 0.8085], ["O", 0.2028, 0.0725, 0.4482], ["Y", 0.274, 0.1276, 0.6118], ["Y", 0.847, 0.9177, 0.307], ["O", 0.2612, 0.3211, 0.3008], ["O", 0.4553, 0.6024, 0.8474], ["O", 0.5906, 0.8483, 0.7406], ["Y", 0.6951, 0.7673, 0.5012], ["Y", 0.0198, 0.8884, 0.0323], ["O", 0.6988, 0.9759, 0.4434], ["O", 0.1541, 0.277, 0.5558], ["O", 0.152, 0.8115, 0.5198], ["Y", 0.2482, 0.4157, 0.6403], ["Y", 0.3286, 0.9394, 0.101], ["O", 0.436, 0.3348, 0.9908], ["Y", 0.8533, 0.5752, 0.6925], ["Y", 0.5327, 0.26, 0.6174], ["O", 0.4248, 0.1593, 0.4844], ["O", 0.6042, 0.35, 0.7606], ["Y", 0.5209, 0.1817, 0.0645], ["O", 0.9773, 0.7114, 0.6512], ["O", 0.0292, 0.5961, 0.3652], ["Sr", 0.5003, 0.9615, 0.5382], ["O", 0.8137, 0.0353, 0.8007], ["O", 0.2832, 0.7985, 0.2211], ["O", 0.6409, 0.1602, 0.9143], ["O", 0.623, 0.3036, 0.4614], ["O", 0.2347, 0.696, 0.7731], ["O", 0.2657, 0.5512, 0.491], ["O", 0.384, 0.9964, 0.6953], ["Sr", 0.0967, 0.3989, 0.3792], ["Y", 0.8563, 0.6103, 0.3005], ["Y", 0.3379, 0.1516, 0.317], ["Y", 0.5443, 0.0202, 0.8172], ["O", 0.4326, 0.5176, 0.234], ["O", 0.925, 0.5632, 0.1351], ["O", 0.6528, 0.6622, 0.0544], ["Y", 0.7626, 0.0601, 0.015], ["O", 0.0112, 0.2208, 0.2603], ["O", 0.1726, 0.9964, 0.0042], ["O", 0.2238, 0.5292, 0.0625], ["O", 0.7016, 0.2089, 0.1305], ["O", 0.3704, 0.2541, 0.7179], ["Y", 0.983, 0.3136, 0.6504], ["Sr", 0.2535, 0.9199, 0.8273], ["Sr", 0.6064, 0.4712, 0.1354], ["Y", 0.0545, 0.7159, 0.8226], ["O", 0.7513, 0.7619, 0.3234], ["O", 0.8995, 0.7863, 0.937], ["O", 0.9559, 0.5626, 0.8529], ["O", 0.4719, 0.0283, 0.1955], ["O", 0.6147, 0.0992, 0.6573], ["O", 0.2555, 0.4157, 0.8252], ["Sr", 0.4067, 0.6646, 0.6467], ["Sr", 0.6304, 0.1402, 0.3116], ["O", 0.0633, 0.4817, 0.6325], ["Sr", 0.8569, 0.3358, 0.1601], ["Y", 0.9951, 0.0898, 0.8214], ["Y", 0.0346, 0.1505, 0.4369], ["Y", 0.4526, 0.4226, 0.8197], ["O", 0.4088, 0.8068, 0.9783], ["O", 0.1416, 0.7537, 0.9864], ["O", 0.9641, 0.9817, 0.4333], ["O", 0.1904, 0.274, 0.035]]}, "structure_after_r2scan": {"lattice_angstrom": [[11.878, 0.022, 0.133], [0.022, 12.055, -0.102], [0.133, -0.102, 11.556]], "sites_fractional": [["Sr", 0.1557, 0.9089, 0.3333], ["Sr", 0.1023, 0.6612, 0.1758], ["O", 0.5116, 0.7497, 0.4834], ["Y", 0.0102, 0.8871, 0.5949], ["Y", 0.3002, 0.6682, 0.9522], ["O", 0.0445, 0.9048, 0.7807], ["O", 0.9626, 0.1172, 0.6281], ["Y", 0.1022, 0.1422, 0.1152], ["O", 0.4046, 0.0805, 0.9476], ["O", 0.8189, 0.8709, 0.6077], ["Sr", 0.3734, 0.68, 0.3422], ["O", 0.7579, 0.4538, 0.2976], ["O", 0.1776, 0.1196, 0.779], ["Y", 0.2913, 0.2171, 0.8859], ["Y", 0.3231, 0.3954, 0.1396], ["Sr", 0.0853, 0.4287, 0.9399], ["Y", 0.7658, 0.4004, 0.4842], ["Y", 0.5736, 0.732, 0.8876], ["O", 0.4698, 0.2729, 0.225], ["O", 0.4286, 0.4507, 0.6231], ["Sr", 0.4423, 0.4057, 0.4012], ["O", 0.7777, 0.588, 0.5178], ["O", 0.8161, 0.3917, 0.6777], ["O", 0.6544, 0.9064, 0.9443], ["O", 0.9507, 0.07, 0.017], ["Y", 0.1046, 0.6341, 0.5275], ["O", 0.9933, 0.8445, 0.2145], ["O", 0.7587, 0.4306, 0.9879], ["Sr", 0.6054, 0.8471, 0.1515], ["O", 0.2292, 0.0618, 0.2124], ["Y", 0.7853, 0.0496, 0.6016], ["Y", 0.7897, 0.8499, 0.8008], ["O", 0.9455, 0.2698, 0.8428], ["Y", 0.8218, 0.6111, 0.9835], ["Y", 0.749, 0.3086, 0.8508], ["O", 0.75, 0.9735, 0.1759], ["O", 0.9184, 0.3008, 0.4744], ["O", 0.7413, 0.663, 0.8036], ["O", 0.2038, 0.0721, 0.4479], ["Y", 0.2767, 0.1251, 0.6109], ["Y", 0.8402, 0.9153, 0.3177], ["O", 0.2642, 0.3275, 0.3084], ["O", 0.452, 0.6033, 0.8489], ["O", 0.6015, 0.8379, 0.7206], ["Y", 0.6894, 0.7514, 0.5281], ["Y", 0.0156, 0.8905, 0.0371], ["O", 0.7047, 0.9986, 0.4379], ["O", 0.152, 0.2732, 0.5578], ["O", 0.1505, 0.8053, 0.5069], ["Y", 0.2446, 0.4134, 0.6354], ["Y", 0.3334, 0.95, 0.0951], ["O", 0.4314, 0.3336, 0.987], ["Y", 0.8644, 0.5672, 0.6941], ["Y", 0.5331, 0.2493, 0.6194], ["O", 0.4296, 0.1525, 0.4816], ["O", 0.5997, 0.3463, 0.7633], ["Y", 0.5208, 0.1858, 0.061], ["O", 0.9766, 0.7111, 0.6512], ["O", 0.0252, 0.5879, 0.3668], ["Sr", 0.5086, 0.9589, 0.5299], ["O", 0.818, 0.0287, 0.8036], ["O", 0.2939, 0.806, 0.2112], ["O", 0.6383, 0.1525, 0.91], ["O", 0.6214, 0.3036, 0.4635], ["O", 0.2346, 0.6978, 0.7752], ["O", 0.2684, 0.5565, 0.4951], ["O", 0.388, 0.9954, 0.6917], ["Sr", 0.0887, 0.3932, 0.3787], ["Y", 0.8508, 0.6076, 0.3124], ["Y", 0.3394, 0.1589, 0.3164], ["Y", 0.5429, 0.0123, 0.8174], ["O", 0.4322, 0.5201, 0.2335], ["O", 0.9197, 0.5679, 0.1375], ["O", 0.6478, 0.6662, 0.0513], ["Y", 0.7632, 0.0576, 0.0116], ["O", 0.0133, 0.2234, 0.261], ["O", 0.1702, 0.9934, 0.0055], ["O", 0.2265, 0.535, 0.0662], ["O", 0.7054, 0.2066, 0.1248], ["O", 0.3692, 0.2532, 0.7139], ["Y", 0.9821, 0.3103, 0.6563], ["Sr", 0.2524, 0.9209, 0.8233], ["Sr", 0.6076, 0.4786, 0.1363], ["Y", 0.0553, 0.7181, 0.8251], ["O", 0.7533, 0.76, 0.3449], ["O", 0.8987, 0.786, 0.9399], ["O", 0.961, 0.5648, 0.8572], ["O", 0.476, 0.0362, 0.1912], ["O", 0.616, 0.0937, 0.6595], ["O", 0.2499, 0.4108, 0.8214], ["Sr", 0.3978, 0.6596, 0.6427], ["Sr", 0.6302, 0.1453, 0.312], ["O", 0.0572, 0.4791, 0.6259], ["Sr", 0.8547, 0.3347, 0.1572], ["Y", 0.9966, 0.0889, 0.8223], ["Y", 0.0353, 0.1485, 0.4394], ["Y", 0.4475, 0.4255, 0.8165], ["O", 0.4099, 0.8194, 0.9609], ["O", 0.1375, 0.7555, 0.9912], ["O", 0.9679, 0.9826, 0.4329], ["O", 0.1886, 0.2786, 0.0384]]}, "run_times": ["r²SCAN and HSE06 on the channel's crystal in our DFT code (8 atoms): 8 s on 16 vCPUs (Intel Xeon).", "melt, quench and vibrations of the glass with PET-MAD, 6 runs (101 atoms): 2,363 to 3,747 s each on 4 vCPUs (AMD EPYC).", "r²SCAN relaxation of the glass in our DFT code, 6 runs (101 atoms): 216 to 734 s each on 16 vCPUs (Intel Xeon).", "levels of the glass in our DFT code, once with HSE06 and twice with dielectric-dependent PBE0, 6 runs (101 atoms): 351 to 539 s each on 16 vCPUs (Intel Xeon).", "melt and quench of the insulator on the channel with PET-MAD, 10 runs (274 atoms): 1,150 to 2,114 s each on 16 vCPUs (AMD EPYC, Intel Xeon).", "r²SCAN relaxation of the stack in our DFT code, 10 runs (370 atoms): 335 to 698 s each on 16 vCPUs (Intel Xeon)."]}